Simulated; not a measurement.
{"formula": "La3TiBi5", "space_group": "P6_3/mcm", "property": "relaxed structure and formation energy", "method": {"name": "r²SCAN+rVV10", "program": "dft", "known_error": "On compounds with a large volume per atom in our tests, it missed measured formation enthalpies by 0.06 eV per atom and volumes by 1.7% on average. Its competing phases and elements may have used one too. Put on one zero, their energies agreed within 0.13 meV per atom in nine of ten, but about one magnetic run in fifty ended in another state."}, "notes": ["A learned potential took the relaxation's first steps, and DFT finished it. No distortion of lower symmetry was looked for, except any that an order of spins or orbitals brings, so the crystal may be unstable against one.", "The values with spin–orbit coupling rest on a further run, with no atom moved. All the others leave it out.", "The hull is built from a list of measured and predicted phases of these elements, in the same method. Most of those were relaxed by a learned potential and then loosely by DFT, which in a few left the potential's cell as it was.", "In our tests the cohesive energies of 22 transition metals missed by 0.4 eV per atom on average, and a compound carries its elements' errors in proportion.", "Without spin–orbit coupling, which lowers free atoms of Tl, Pb, Bi and Po, the cohesive energy is too high.", "The states at the Fermi level are averaged over about 0.1 eV.", "A label such as Bi1 counts that element's sites, in the structure's order.", "Our list of phases has no other structure of this formula, so none was compared."], "values": {"formation_energy_eV_per_atom": -0.966, "energy_above_hull_meV_per_atom": 0, "cohesive_energy_eV_per_atom": 4.34, "band_gap_eV": 0.0, "states_at_fermi_level_per_eV_per_atom": 0.33, "unenhanced_sommerfeld_coefficient_mJ_per_K2_per_mol_of_atoms": 0.79, "density_g_per_cm3": 9.43, "volume_Å3_per_atom": 29.53, "magnetic_order": "none", "formation_energy_with_spin_orbit_eV_per_atom": -0.972, "band_gap_with_spin_orbit_eV": 0.0, "states_at_fermi_level_with_spin_orbit_per_eV_per_atom": 0.34, "dimensions_of_bonding": 3, "is_polar": false, "nearest_neighbours_Å": {"Ti–Bi": 2.93, "Bi–Bi": 3.23, "La–Bi": 3.27}, "neighbours": {"La": "9 Bi at 3.27 to 3.59 Å and 2 La at 3.97 Å", "Ti": "6 Bi at 2.93 Å and 2 Ti at 3.23 Å", "Bi1": "2 Bi at 3.23 Å and 6 La at 3.44 Å", "Bi2": "2 Ti at 2.93 Å (67° apart) and 5 La (2 at 3.27, 2 at 3.47 and 1 at 3.59 Å)"}, "lowest_mixture_of_other_formulas": [{"formula": "LaBi", "space_group": "Fm-3m", "share_of_atoms": 0.37, "formation_energy_eV_per_atom": -1.305, "structure_is_from": "the Materials Project"}, {"formula": "LaBi2", "space_group": "C2/m", "share_of_atoms": 0.333, "formation_energy_eV_per_atom": -0.887, "structure_is_from": "our own calculations"}, {"formula": "LaTi3Bi4", "space_group": "Fmmm", "share_of_atoms": 0.296, "formation_energy_eV_per_atom": -0.567, "structure_is_from": "our own calculations"}], "energy_above_that_mixture_meV_per_atom": -19}, "measured": ["Measured at 293 K: a = 9.699 Å and c = 6.464 Å (Murakami et al., Inorganic Chemistry, 2017; COD 4345657). The relaxed volume is 0.9% larger. In the measured cell, the relaxed fractional coordinates put every atom within 0.03 Å of its measured place.", "Measured: volume 29.26 Å³/atom (293 K, diffraction)."], "structure": {"cell": {"a": 9.751, "c": 6.455}, "sites": [["La", "6g", 0.3813, 0, 0.25], ["Ti", "2b", 0, 0, 0], ["Bi", "4d", "1/3", "2/3", 0], ["Bi", "6g", 0.7496, 0, 0.25]], "relaxed_in": "r²SCAN+rVV10", "before_relaxation": {"source": "a measured one from the Crystallography Open Database", "space_group": "P6_3/mcm", "cell": {"a": 9.699, "c": 6.464}, "sites": [["La", "6g", 0.3821, 0, 0.25], ["Ti", "2b", 0, 0, 0], ["Bi", "4d", "1/3", "2/3", 0], ["Bi", "6g", 0.7473, 0, 0.25]]}}, "notes_on_the_results": {"notes": ["The formation energy is relative to double hcp La, ω-Ti (lower in r²SCAN+rVV10 than its usual form) and rhombohedral Bi.", "The relaxed crystal is itself among the listed phases, and the Materials Project or the COD lists a sample in its space group.", "No lower state came from starting with parallel or opposed spins."]}, "run_times": {"relaxation_and_ground_state": ["r²SCAN+rVV10 single point, 2 runs (18 atoms): 19 s (96 k-points, light settings) and 47 s (36 k-points, spin-polarised) on 4 vCPUs (AMD EPYC).", "r²SCAN+rVV10 single point, 7 runs: from 15 s (18 atoms, 96 k-points, spin-polarised, light settings) to 48 s (36 atoms, 48 k-points, spin-polarised, light settings) on 16 vCPUs (AMD EPYC), summing to 2.9 min.", "r²SCAN+rVV10 relaxation, 2 runs (18 atoms): 23 s (96 k-points, 6 steps) and 24 s (200 k-points, 4 steps) on 16 vCPUs (AMD EPYC).", "r²SCAN+rVV10 single point with band energies (18 atoms, 96 k-points, bands at 68 k-points): 22 s on 16 vCPUs (AMD EPYC).", "r²SCAN+rVV10 single point with density of states (18 atoms, 45 k-points, 360-point k-mesh for the density of states): 13 s on 16 vCPUs (AMD EPYC).", "r²SCAN+rVV10+SOC single point with density of states (18 atoms, 45 k-points, 360-point k-mesh for the density of states): 59 s on 16 vCPUs (AMD EPYC).", "Together these used 88 vCPU-minutes."]}}